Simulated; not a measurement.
{"formula": "CrSn2F6", "space_group": "P-1", "property": "a calculation that gave no result", "of": {"calculation": "the peeling of one layer"}, "method": {"name": "the peeling of one layer, for the crystal as relaxed in r²SCAN+U+rVV10 (U = 1 eV on Cr)", "program": "The DFT code for the ground state"}, "notes": ["The remaining notes are on the crystal's structure and ground state.", "In our tests on five chlorides and bromides, the gap in r²SCAN with a U was up to 1.5 eV too narrow. We have tested no fluoride, whose gap may be several eV too narrow.", "r²SCAN+U+rVV10 can choose the wrong magnetic order, or give one to a crystal that really has none."], "caution": "Some of these results are doubtful; see the notes after them.", "structure": {"cell": {"a": 4.333, "b": 5.299, "c": 6.578, "alpha": 111.66, "beta": 98.27, "gamma": 91.94}, "sites": [["Cr", "1a", 0, 0, 0], ["Sn", "2i", 0.3865, 0.3245, 0.6703], ["F", "2i", 0.2232, 0.3261, 0.2355], ["F", "2i", 0.303, 0.7743, 0.0847], ["F", "2i", 0.2857, 0.8573, 0.5387]], "relaxed_in": "r²SCAN+U+rVV10 (U = 1 eV on Cr)", "starting_structure": "a calculated one from the Alexandria database"}, "ground_state": {"method": "r²SCAN+U+rVV10", "program": "dft", "energy_above_hull_meV_per_atom": 110, "magnetic_order": "antiferromagnetic", "kind_of_order_is_decided_in_this_method": false}, "notes_on_the_results": {"notes": ["Those differ slightly, which adds to the error of any difference between the runs, and can by itself fail a check.", "One of the crystal's layers was to be taken out into vacuum, but its electrons with a U went into other orbitals than they fill in the crystal.", "The remaining notes are on the crystal's structure and ground state.", "Started from a learned potential's guess instead, DFT relaxes the crystal into another form, with space group P-1 and 15.39 Å³ per atom, which is 16 meV per atom lower, and which the energy above the hull doesn't count."]}, "run_times": {"this_calculation": ["r²SCAN+U+rVV10 single point, 2 runs (18 atoms, spin-polarised): 9 s (63 k-points) and 19 s (9 k-points, cell with vacuum) on 16 vCPUs (AMD EPYC).", "r²SCAN+U+rVV10 relaxation in a fixed cell, 7 runs (18 atoms, 9 k-points, spin-polarised, cell with vacuum): from 32 s (5 steps) to 43 s (7 steps) on 16 vCPUs (AMD EPYC), summing to 4.5 min.", "r²SCAN+U+rVV10 relaxation in a fixed cell, 7 runs (18 atoms, 9 k-points, spin-polarised, cell with vacuum): from 5.6 min (4 steps) to 16 min (10 steps) on 16 vCPUs, summing to 80 min.", "Together these used 23 vCPU-hours."]}}